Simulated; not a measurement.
{"formula": "YFe3Ga2", "space_group": "P6/mmm", "property": "relaxed structure and formation energy", "method": {"name": "r²SCAN", "program": "dft", "known_error": "On magnetic metals in our tests, it missed measured formation enthalpies by 0.08 eV per atom and volumes by 2% on average. Its competing phases and elements may have used any of our builds. Put on one zero, their energies agreed within 0.13 meV per atom in nine of ten, but about one magnetic run in fifty ended in another state."}, "notes": ["A learned potential took the relaxation's first steps, and DFT finished it. No distortion of lower symmetry was looked for, except any that an order of spins or orbitals brings, so the crystal may be unstable against one.", "The hull is built from a list of measured and predicted phases of these elements, in the same method. Most of those were relaxed by a learned potential and then loosely by DFT, which in a few left the potential's cell as it was.", "In our tests the cohesive energies of 22 transition metals missed by 0.4 eV per atom on average, and a compound carries its elements' errors in proportion.", "The states at the Fermi level are averaged over about 0.1 eV.", "The formation energy is relative to hcp Y (ferromagnetic in r²SCAN, unlike the real metal; the moments lower that metal by about 40 meV per Y atom), ferromagnetic bcc Fe and α-Ga.", "r²SCAN puts the magnetic metals Cr, Fe and Co too low in energy beside many of their compounds, so one that has been made can seem unstable, most of all where that element is among its competing phases. In our tests, the formation energies of CoSb, Co₂P, Zr₂Co, HfCo₂, FeGe, FeSi and Cr₃Si lay about 0.1 to 0.2 eV per atom above measured ones, but those of Pt's alloys with Cr or Fe (CrPt₃, FePt, FePt₃ and Fe₃Pt) lay about as far below.", "r²SCAN can give a metal moments that are too large, or that the real one lacks, and can choose the wrong order."], "structure": {"cell": {"a": 5.155, "c": 4.043}, "sites": [["Y", "1a", 0, 0, 0], ["Fe", "3g", 0.5, 0, 0.5], ["Ga", "2c", "1/3", "2/3", 0]], "relaxed_in": "r²SCAN", "before_relaxation": {"source": "a calculated one from the Alexandria database", "space_group": "P6/mmm", "cell": {"a": 5.167, "c": 4.01}, "sites": [["Y", "1a", 0, 0, 0], ["Fe", "3g", 0.5, 0, 0.5], ["Ga", "2c", "1/3", "2/3", 0]]}}, "values": {"formation_energy_eV_per_atom": -0.251, "energy_above_hull_meV_per_atom": 136, "cohesive_energy_eV_per_atom": 4.22, "band_gap_eV": 0.0, "states_at_fermi_level_per_eV_per_atom": 0.53, "unenhanced_sommerfeld_coefficient_mJ_per_K2_per_mol_of_atoms": 1.25, "density_g_per_cm3": 7.07, "volume_Å3_per_atom": 15.5, "magnetic_order": "ferromagnetic", "kind_of_order_is_decided_in_this_method": true, "net_moment_μB_per_formula_unit": 5.72, "dimensions_of_bonding": 3, "is_polar": false, "nearest_neighbours_Å": {"Fe–Ga": 2.51, "Y–Ga": 2.98}, "neighbours": {"Y": "6 Ga at 2.98 Å and 12 Fe at 3.28 Å", "Fe": "4 Ga at 2.51 Å, 4 Fe at 2.58 Å and 4 Y at 3.28 Å [icosahedron]", "Ga": "6 Fe at 2.51 Å, 3 Y at 2.98 Å and 3 Ga at 2.98 Å"}, "lowest_mixture_of_other_formulas": [{"formula": "YGa2", "space_group": "P6/mmm", "share_of_atoms": 0.5, "formation_energy_eV_per_atom": -0.773, "structure_is_from": "the Materials Project"}, {"formula": "Fe", "share_of_atoms": 0.5}], "energy_above_that_mixture_meV_per_atom": 136}, "notes_on_the_results": {"notes": ["Another structure of this formula, one built by analogy with a form of YNi₃Ga₂, in space group P6/mmm too but with its atoms arranged differently, lies 69 meV per atom above the crystal."]}, "run_times": {"relaxation_and_ground_state": ["The learned potential PET-OMat, first guess at the structure, which DFT may not use (6 atoms): 9 s on 4 vCPUs (AMD EPYC).", "r²SCAN single point, 2 runs (6 atoms, spin-polarised): 14 s (150 k-points) and 22 s (640 k-points, light settings) on 4 vCPUs (AMD EPYC).", "r²SCAN relaxation, 4 runs (spin-polarised, 6 steps): from 11 s (6 atoms, 640 k-points) to 34 s (24 atoms, 147 k-points) on 16 vCPUs (AMD EPYC), summing to 84 s.", "r²SCAN single point, 6 runs: from 7 s (6 atoms, 640 k-points, light settings) to 24 s (6 atoms, 640 k-points, spin-polarised, light settings) on 4 vCPUs (AMD EPYC), summing to 95 s.", "r²SCAN single point, 8 runs (spin-polarised): from 14 s (12 atoms, 320 k-points, light settings) to 28 s (24 atoms, 300 k-points) on 16 vCPUs (AMD EPYC), summing to 2.4 min.", "r²SCAN single point with band energies (6 atoms, 1,200 k-points, bands at 209 k-points, spin-polarised): 11 s on 16 vCPUs (AMD EPYC).", "Together these used 74 vCPU-minutes."]}}